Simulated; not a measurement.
{"material": "amorphous Ti₅₁Al₄₉ oxide", "nominal_atomic_percent": {"Al": 17.79, "O": 63.7, "Ti": 18.51}, "how_its_cells_were_made": "The learned potential PET-MAD-S 1.6 cooled 6 melts of about 101 atoms (starting temperature 3100 to 3300 K) at 67 to 73 K/ps, with its pressure corrected to DFT's, to 45% of their starting temperature, and then to 300 K in a few ps. VASP, in r²SCAN+rVV10 without spin, then relaxed each glass's atoms and volume at 0 K. Springs kept the hot anions from pairing. So fast a quench leaves more disorder than a real glass has, and the composition may really crystallise or unmix.", "cell": "Number 1 of 6. One cell's values scatter about the glass's.", "atoms_in_the_cell": {"Al": 18, "O": 65, "Ti": 19}, "structure": {"method": "A learned potential's quench, last relaxed in r²SCAN+rVV10 by our DFT code.", "cubic_cell_side_angstrom": 10.266, "positions_angstrom": {"Al": [[2.1, 3.71, 8.78], [6.26, 1.45, 5.93], [4.42, 1.7, 8.08], [3.46, 3.19, 5.83], [8.7, 7.59, 7.82], [8.97, 2.39, 4.48], [0.72, 4.73, 6.39], [3.54, 10.08, 5.87], [4.64, 10.19, 3.12], [10.07, 5.41, 9.62], [0.88, 1.42, 6.61], [7.09, 1.0, 2.0], [0.05, 4.62, 3.36], [8.78, 0.17, 7.14], [7.48, 4.97, 8.84], [6.87, 2.15, 9.27], [4.04, 1.67, 1.01], [0.76, 7.5, 1.63]], "O": [[0.18, 6.41, 5.87], [7.46, 2.28, 0.83], [2.45, 4.76, 5.82], [1.44, 7.84, 7.8], [6.38, 6.48, 9.25], [6.2, 3.93, 9.7], [3.79, 5.91, 3.66], [10.0, 1.44, 0.47], [3.89, 10.08, 1.31], [4.24, 3.43, 1.35], [3.02, 8.27, 9.58], [10.15, 6.34, 2.81], [1.29, 3.87, 2.38], [7.31, 2.84, 5.24], [9.58, 8.85, 7.0], [1.97, 2.18, 5.53], [0.46, 3.76, 9.94], [9.51, 1.28, 5.91], [0.83, 6.61, 0.11], [7.51, 9.81, 1.05], [3.88, 6.51, 7.62], [4.88, 5.79, 1.55], [3.36, 0.23, 8.54], [5.83, 8.9, 8.93], [4.91, 4.26, 5.3], [10.08, 3.92, 4.99], [8.49, 8.34, 9.46], [8.97, 5.95, 8.32], [5.49, 6.78, 5.63], [7.82, 5.84, 4.39], [7.46, 7.02, 1.74], [8.32, 3.26, 8.65], [2.47, 2.39, 10.02], [2.41, 7.75, 2.14], [5.41, 1.3, 2.3], [7.98, 8.68, 4.07], [0.69, 3.04, 7.53], [7.23, 7.77, 6.88], [3.53, 2.93, 3.88], [4.81, 8.99, 6.49], [0.29, 1.35, 3.49], [0.34, 0.71, 8.17], [7.25, 10.25, 6.32], [4.34, 1.43, 6.2], [3.08, 5.04, 9.69], [0.34, 9.01, 4.44], [1.22, 5.29, 8.13], [6.35, 4.14, 2.9], [9.83, 8.88, 1.91], [3.46, 3.17, 7.72], [3.15, 0.08, 4.12], [0.68, 9.32, 10.03], [6.14, 2.0, 7.66], [6.85, 4.95, 7.15], [5.77, 0.24, 4.55], [1.86, 10.04, 6.53], [2.47, 1.55, 1.96], [8.94, 3.59, 2.81], [8.3, 0.77, 8.88], [8.16, 1.06, 3.39], [5.13, 8.09, 0.87], [2.64, 7.66, 5.39], [5.13, 1.37, 9.81], [5.05, 8.47, 3.5], [8.49, 5.01, 0.31]], "Ti": [[4.55, 4.27, 3.1], [4.39, 9.51, 9.93], [2.4, 6.67, 8.88], [4.7, 4.72, 0.16], [9.5, 9.92, 3.43], [6.7, 4.68, 5.46], [9.79, 2.3, 8.99], [1.16, 2.56, 1.12], [6.33, 8.87, 5.27], [0.87, 8.03, 5.92], [9.2, 9.87, 0.05], [1.71, 9.54, 8.53], [6.83, 7.91, 0.26], [4.1, 7.34, 2.4], [3.69, 6.21, 5.6], [2.12, 1.6, 3.77], [7.67, 3.96, 1.58], [8.4, 7.07, 3.28], [5.58, 7.44, 7.63]]}}, "density": {"method": "The volume that VASP's r²SCAN+rVV10 gave after the learned potential's quench.", "known_error": "It was 4% from the measured density (root mean square) in 45 oxide glasses and dense films.", "g_per_cm3": 3.74}, "thermal_conductivity": {"method": "Calculated by the harmonic theory of Allen and Feldman, in r²SCAN+rVV10 without spin, by our plane-wave PAW DFT code. That relaxed the cell's atoms again at its volume, to 0.003 eV/Å, and found its force constants by perturbation theory, at 500 eV and Γ. They were interpolated to 4×4×4 wavevectors, with the long-ranged forces of the Born charges. A mode's diffusivity sums its couplings to the others by the heat flux, and we gave that sum's delta function a Gaussian's standard deviation of 1.3 meV, which is four spacings of the lower half of the modes. The modes have Bose–Einstein statistics, and the structure is frozen at every temperature. Anharmonicity, the long free paths of sound waves, any electrons' heat and a film's interfaces are left out.", "known_error": "It usually reads low, and it failed its check on films. For about 55 bulk oxide glasses at room temperature, it gave a median 0.8 of the measured value, and 0.65 to 1.1 for eight in ten. About a quarter of those were measured as diffusivities, which we multiplied by our own heat capacities. For 19 oxide and nitride films the median was 0.8 too, but that range was 0.5 to 1.6, and it predicted the changes between one laboratory's films no better than assuming none. In–Zn and In–Ga–Zn oxides read 0.45 to 0.75, and no oxide of Hf or Zr could be checked. Other temperatures are nearly unchecked, and the cold values can be much lower still, as Si₃N₄'s was at 100 K.", "at_300_k_w_per_m_k": 1.38, "along_x_y_and_z_at_300_k_w_per_m_k": [1.37, 1.42, 1.35], "by_temperature_w_per_m_k": {"100 K": 0.549, "150 K": 0.856, "200 K": 1.09, "250 K": 1.26, "300 K": 1.38, "400 K": 1.54, "500 K": 1.63, "600 K": 1.68}}, "dielectric_response": {"method": "Perturbation theory in r²SCAN+rVV10 by our DFT code, on a shifted 2×2×2 mesh, with the ions' part from the harmonic modes at Γ. One soft mode can dominate that part in a cell.", "known_error": "These weren't themselves checked against measurements. In 356 oxide cells both constants were a median 2% above those of a method in VASP, whose static constant erred by about 25% against measured oxides. That one was 1.6 to 1.8 times too high for five of nine films with much La or Zr, and only 0.4 to 0.6 of the four highest measured constants, those of Nb₂O₅, SrTa₂O₆, LaLuO₃ and a bismuth borate.", "electronic_dielectric_constant": 4.39, "static_dielectric_constant": 21.0, "mean_born_charges_e": {"Al": 3.22, "O": -2.28, "Ti": 4.76}}, "run_times": ["r²SCAN+rVV10 relaxation, perturbation theory with a field and Allen–Feldman sums in our DFT code (102 atoms): 487 s on 16 vCPUs (AMD EPYC)."]}